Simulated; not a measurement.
{"material": "PdSn₄ with Ni on 2 of 4 Pd sites", "family": "alloyed compounds of solder joints and wire bonds", "design": {"compound": "PdSn4", "pad_additive": "Ni", "pad_percent": 40, "solder_additive": "none", "solder_percent": 40}, "formula": "PdNiSn8", "started_from": "a measured structure of the plain compound (Solid State Sciences 6, 147, 2004; Crystallography Open Database 1536196)", "space_group_of_that_start": "Ccce", "method": "r²SCAN, at 0 K, with the cell and atoms relaxed and without spin–orbit coupling", "check_against_measurements": {"summary": "For plain compounds the change of volume passed its check against diffraction, where differences between two missed by 1.6 percentage points (root mean square, 106 crystals), or 2.1 for those of Fe and Co (19). So did an additive's effect on it in alloys without Fe or Co, missing by 0.8 in 10 series. The heat was compared with calorimetry on 52 crystals, and on 11 additions, whose effects it missed by 3.7 kJ for each mole of atoms, against a bar of 2.5, and the energy above rivals is unchecked.", "properties": {"change of volume": {"bar": "missed, with an error in an additive's effect of 1.01 percentage points in alloys with Fe or Co, the only ones that missed, against a bar of 1 and 1.7 for predicting no change", "least_change_taken_as_resolved": "2.2 percentage points"}, "heat of reaction": {"bar": "missed, with an error in a change of 11 kJ for each mole of atoms, against a bar of 8 and 27 for predicting no change", "least_change_taken_as_resolved": "11.1 kJ/mol of atoms"}}}, "warnings": "The compound is in the lowest of the ordered structures that were tried, which isn't always the one that is known, and it may form only when hot or under pressure. Most measured compounds of Cu, Ni, Fe and Co give out more heat than is calculated, so a positive heat needn't mean that one doesn't form. The rivals are the elements and a list of binary compounds, calculated in the same way, with no solid solutions or ternary compounds. Phonons aren't tested.", "volume_change_on_forming_from_the_solid_elements_percent": -4.66, "heat_of_formation_kJ_per_mole_of_atoms": -16.95, "energy_above_its_rivals_kJ_per_mole_of_atoms": 0.7, "rivals_lowest_mixture_by_shares_of_the_atoms": {"Sn": 0.467, "Ni3Sn4": 0.233, "PdSn2": 0.3}, "largest_move_of_an_atom_on_relaxing_angstrom": 0.09, "largest_strain_of_the_cells_shape_percent": 1.3, "passes_the_test_of_stability": true, "test_of_stability": "On relaxing, no atom moves by over 0.6 Å and the cell's shape strains by at most 12%. The crystal also lies at most 5 kJ for each mole of atoms above its rivals, or, if the compound without additives already lies above its own rivals, at most 5 kJ more than that.", "volume_cubic_angstrom_per_atom": 23.449, "density_g_per_cm3": 7.894, "structure_before_relaxing": {"cell_angstrom": [[3.2162, -5.714, 0.0], [3.2162, 5.714, 0.0], [0.0, 0.0, 6.3796]], "symbols": ["Ni", "Pd", "Sn", "Sn", "Sn", "Sn", "Sn", "Sn", "Sn", "Sn"], "fractional_positions": [[0.5, 0.5, 0.0], [-0.0, 0.0, 0.5], [0.7955, 0.5421, 0.3301], [0.7045, 0.9579, 0.1699], [0.2045, 0.4579, 0.3301], [0.2955, 0.0421, 0.1699], [0.5421, 0.7955, 0.6699], [0.9579, 0.7045, 0.8301], [0.4579, 0.2045, 0.6699], [0.0421, 0.2955, 0.8301]]}, "structure_after_relaxing": {"cell_angstrom": [[3.1951, -5.7887, 0.0], [3.1951, 5.7887, 0.0], [0.0, 0.0, 6.3393]], "symbols": ["Ni", "Pd", "Sn", "Sn", "Sn", "Sn", "Sn", "Sn", "Sn", "Sn"], "fractional_positions": [[0.5, 0.5, 0.0], [-0.0, 0.0, 0.5], [0.79475, 0.54395, 0.31981], [0.69296, 0.94152, 0.16792], [0.20525, 0.45605, 0.31981], [0.30704, 0.05848, 0.16792], [0.54395, 0.79475, 0.68019], [0.94152, 0.69296, 0.83208], [0.45605, 0.20525, 0.68019], [0.05848, 0.30704, 0.83208]]}, "additives_sites": "One ordered arrangement, the lowest that the learned potential PET-MAD found on relaxing candidates. It also gave the starting volume.", "unused_percentage": "Where the design's additive is \"none\", nothing is added, and the percentage beside it has no effect.", "run_times": ["search of arrangements with the learned potential PET-MAD (20 atoms): 45 s on 16 vCPUs (AMD EPYC).", "r²SCAN relaxation of the cell, 2 runs (10 atoms): 140 to 146 s each on 16 vCPUs (Intel Xeon).", "r²SCAN bands in the DFT code (10 atoms): 16 s on 16 vCPUs (AMD EPYC)."]}